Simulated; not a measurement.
{"formula": "La3GaSb", "space_group": "P2_1/m", "property": "Bader charges", "method": {"name": "r²SCAN+rVV10, with Bader's analysis of the density", "program": "our DFT code", "known_error": "In our tests on over 100 crystals, our DFT code's and VASP's mean charges of an element differed by 0.01 e in the median, and by about 0.3 e at most, in perchlorates, where our DFT code's match a calculation with all the electrons."}, "notes": ["Sites are numbered by element in the order of the structure's list, and are given only where an element's atoms differ by 0.05 e or more.", "A Bader charge is not an oxidation state: in a salt it's usually smaller, and in an alloy it also counts how the atoms share the space.", "Our own script averages the atoms' charges, and gives any maximum of the density on a bond between two like atoms of a non-metal or metalloid to those atoms.", "Electrons between the atoms, as in an electride, count as an atom's unless the density has a maximum there.", "The values leave out spin–orbit coupling.", "The remaining notes are on the crystal's structure and ground state.", "r²SCAN+rVV10 can give a metal moments that are too large, or that the real one lacks, and can choose the wrong order."], "structure": {"cell": {"a": 8.528, "b": 4.297, "c": 8.992, "beta": 104.55}, "sites": [["La", "2e", 0.1044, 0.25, 0.239], ["La", "2e", 0.297, 0.25, 0.9414], ["La", "2e", 0.6656, 0.25, 0.4138], ["Ga", "2e", 0.0542, 0.25, 0.5868], ["Sb", "2e", 0.6033, 0.25, 0.7716]], "relaxed_in": "r²SCAN+rVV10", "starting_structure": "a calculated one from the Alexandria database"}, "values": {"mean_charges_e": {"La": 1.04, "Ga": -1.31, "Sb": -1.8}, "charges_of_unlike_sites_e": {"La1": 0.97, "La2": 0.89, "La3": 1.25}, "mean_basin_volumes_Å3": {"La": 29.9, "Ga": 28.4, "Sb": 41.2}}, "ground_state": {"method": "r²SCAN+rVV10", "program": "our DFT code", "energy_above_hull_meV_per_atom": 25, "magnetic_order": "ferromagnetic"}, "run_times": {"this_property": ["Our DFT code, r²SCAN+rVV10 single point with Bader charges (10 atoms, 288 k-points, spin-polarised): 79 s on 16 vCPUs (AMD EPYC)."]}}